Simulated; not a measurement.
{"formula": "Ba2YPuO6", "space_group": "I4/m", "property": "orbital make-up of the electronic states", "method": {"name": "r²SCAN+U (U = 1 eV on Pu), with Löwdin's projections of the states", "program": "dft", "known_error": "We haven't tested it with a U on an f shell, and without a U another choice of orbitals often changes a share by 10 to 60% of itself, and typically moves a centre by 0.1 eV, or by 0.3 for an early metal's d and 0.7 for a metal's p."}, "notes": ["The DFT code projects the states on free atoms' orbitals, made orthogonal by Löwdin's method, and our own script averages over energy, so counts and shares are approximate.", "A shell's centre is the mean energy of the middle 80% of its filled states, over all its element's atoms, and its marks are the means around their 10% and 90% points. Its count includes its share of the bonds, so a formally empty shell has one too.", "What a shell has below the lowest energy that is counted, as in the 2s bands of N, O and F, is left out, so its count can be short.", "Energies are from the valence-band top, and states are counted down to −12 eV, or −17 for Ba 5p. A shell may have gaps between its marks, so its centre is a mean and needn't be a level. Weight in a distant band can pull a mark far out, and the centre too.", "The U lowers the filled states of the shell that it acts on and raises the empty ones, so these figures depend on its size.", "In reality the 5f states of Pu are much changed by spin–orbit coupling and by correlation, which are left out, so their figures are only a rough guide.", "The shares of the highest filled and the lowest empty state are means over any states that are degenerate with them. Those within 0.3 eV can differ, since a flatter band nearby can outweigh that state.", "The rest of the states lies in shells that aren't named, such as most elements' outer s, or in no orbital, as between the atoms. Most metals' empty p shells aren't projected on, so their neighbours' counts and shares take in part of that weight.", "The empty d shell of Ba is projected on for the shares, and not for the counts.", "The d shells of Ba, Y and Pu are wide enough to take in part of the neighbours' states, so their weight in the filled states can be too high.", "These states are calculated without spin–orbit coupling, which would split Ba 5p.", "The remaining notes are on the crystal's structure and ground state.", "r²SCAN+U can choose the wrong magnetic order, or give one to a crystal that really has none."], "caution": "The crystal's structure or ground state is in some doubt; see the notes after the results.", "values": {"filled_shells": {"Ba 5p": {"electrons_per_atom": 5.9, "centre_eV": -11.2, "lower_mark_eV": -11.4, "upper_mark_eV": -10.5}, "Y 4d": {"electrons_per_atom": 1.3, "centre_eV": -2.59, "lower_mark_eV": -4.8, "upper_mark_eV": -1.3}, "Pu 6d": {"electrons_per_atom": 1.7, "centre_eV": -2.97, "lower_mark_eV": -6.3, "upper_mark_eV": -2.3}, "Pu 5f": {"electrons_per_atom": 4.6, "centre_eV": -1.52, "lower_mark_eV": -2.7, "upper_mark_eV": -0.1}, "O 2p": {"electrons_per_atom": 4.9, "centre_eV": -1.99, "lower_mark_eV": -3.3, "upper_mark_eV": -0.8}}, "shares_within_0.3_eV_of_the_valence_band_top_percent": {"Pu 5f": 50, "O 2p": 44, "Ba 5d": 3, "Y 4d": 1, "the rest": 2}, "shares_within_0.3_eV_of_the_conduction_band_bottom_percent": {"Pu 5f": 98, "O 2p": 1, "Ba 5d": 1, "the rest": 1}, "shares_of_the_highest_filled_state_percent": {"O 2p": 51, "Pu 5f": 45, "Ba 5d": 1, "the rest": 3}, "shares_of_the_lowest_empty_state_percent": {"Pu 5f": 98, "Ba 5d": 1, "the rest": 1}}, "structure": {"cell": {"a": 6.093, "c": 8.771}, "sites": [["Ba", "4d", 0, 0.5, 0.25], ["Y", "2a", 0, 0, 0], ["Pu", "2b", 0, 0, 0.5], ["O", "4e", 0, 0, 0.2558], ["O", "8h", 0.2074, 0.3059, 0]], "relaxed_in": "r²SCAN+U (U = 1 eV on Pu)", "starting_structure": "a calculated one from the Alexandria database"}, "ground_state": {"method": "r²SCAN+U", "program": "dft", "energy_above_hull_meV_per_atom": 0, "magnetic_order": "antiferromagnetic"}, "notes_on_the_results": {"notes": ["The highest energy at which Ba 5p holds most of the states is −10.91 eV, and the next band begins 7.15 eV above that.", "The remaining notes are on the crystal's structure and ground state.", "Learned potentials relaxed some other structures of this formula and put them higher, and DFT didn't calculate them, so one may still be lower.", "The ground state's moments on plutonium are the spins alone, without the orbital moments that spin–orbit coupling brings. The real moments on plutonium, and their order, may be quite different, or they may vanish.", "The electrons with a U may settle in several states, and this is the lowest that a search found in this cell."]}, "run_times": {"this_property": ["r²SCAN+U single point with density of states, 2 runs (20 atoms, 75 k-points, 726-point k-mesh for the density of states, spin-polarised): 6.0 to 6.5 min each on 16 vCPUs (Intel Xeon).", "Of these, the runs added for the analysis of the shells (methods run: r²SCAN+U) used 96 vCPU-minutes.", "Of these, the runs added for the analysis of the band edges (methods run: r²SCAN+U) used 1.7 vCPU-hours.", "A calculation may also rest on runs that weren't added for it."]}}